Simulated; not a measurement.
{"formula": "Sc4IrZn3", "space_group": "P4/mmm", "property": "electric field gradients and quadrupole couplings", "method": {"name": "r²SCAN", "program": "our DFT code", "known_error": "In our tests on 74 crystals, none a known magnet or with a U, 83 quadrupole couplings lay typically 10% from the measured ones, but small ones can be far off, and in four salts with nearly degenerate d orbitals Fe's Mössbauer splittings were mostly 1.6 to 3 times too large."}, "notes": ["The gradients are for atoms at rest. Vzz is the tensor's principal value of largest size. A coupling is the size of eQVzz/h, for the isotope's tabulated quadrupole moment Q (Stone, IAEA, INDC(NDS)-0833, 2021). A site's number counts its element's sites in the structure's order. The gradients are calculated with harder PAW data than usual, which can change the gradients at elements other than Ir by about a tenth.", "Spin–orbit coupling is left out, which can move the gradients at and beside Ir. In our tests it moved some heavy elements' by next to nothing, and Bi's in Bi₂Se₃ by over half.", "The gradient at Ir is less sure than the known error says. In our repeats of gradients over 0.3 × 10²¹ V/m² that passed our other checks, our DFT code's and VASP's sizes differed by over a quarter at 17 of 48 sites of Ni and 12 of 44 of Ir, against 4% of all others.", "The gradients are those of the magnetic state, whose order, uneven filling of the orbitals or slight distortion can give a site a gradient or an asymmetry that the structure's symmetry forbids. Where it makes a site's atoms differ, the largest is given. An NQR line leaves out the hyperfine field of that order, which would split it."], "caution": "Some of these results are doubtful; see the notes after them.", "structure": {"cell": {"a": 3.276, "c": 13.363}, "sites": [["Sc", "2g", 0, 0, 0.1179], ["Sc", "2g", 0, 0, 0.3727], ["Ir", "1c", 0.5, 0.5, 0], ["Zn", "1d", 0.5, 0.5, 0.5], ["Zn", "2h", 0.5, 0.5, 0.2471]], "relaxed_in": "r²SCAN", "starting_structure": "a guess, made by putting other elements into a known structure and scaling its cell"}, "values": {"sites": {"Sc1": {"Vzz_1e21_V_per_m2": 0.05, "asymmetry": 0.0, "isotope": "45Sc", "quadrupole_coupling_size_MHz": 0.248, "highest_NQR_line_MHz": 0.053}, "Sc2": {"Vzz_1e21_V_per_m2": -0.19, "asymmetry": 0.0, "isotope": "45Sc", "quadrupole_coupling_size_MHz": 0.991, "highest_NQR_line_MHz": 0.212}, "Zn1": {"Vzz_1e21_V_per_m2": -0.35, "asymmetry": 0.0, "isotope": "67Zn", "quadrupole_coupling_size_MHz": 1.04, "highest_NQR_line_MHz": 0.311}, "Zn2": {"Vzz_1e21_V_per_m2": 0.89, "asymmetry": 0.0, "isotope": "67Zn", "quadrupole_coupling_size_MHz": 2.63, "highest_NQR_line_MHz": 0.789}}}, "ground_state": {"method": "r²SCAN", "program": "our DFT code", "energy_above_hull_meV_per_atom": 18, "magnetic_order": "ferromagnetic", "kind_of_order_is_decided_in_this_method": false}, "notes_on_the_results": {"notes": ["At Ir, a coarser mesh of k-points changes the gradient by 9%.", "By Löwdin's projections, Ir's d orbitals hold 8.14 electrons, and dxy + dx²−y² − (dxz + dyz)/2 − dz² is −0.04, with z along the axis of Vzz. These counts move charge from anions to cations, so they compare only between sites with like neighbours, and to about 0.03 electron. A positive imbalance makes Vzz more positive, but uneven p orbitals, which aren't counted, often outweigh it.", "At Sc1, Sc2, Zn1 and Zn2, a coarser mesh of k-points may change the gradient by up to a quarter, or by 0.04 × 10²¹ V/m² where it is small.", "The remaining notes are on the crystal's structure and ground state.", "Another structure of this formula, one from Alexandria in space group P4/mmm too but with its atoms arranged differently, lies 16 meV per atom below the crystal.", "The magnetic order is undecided, since the lowest states are too close to rank with confidence. DFT often gives a metal weak moments that the real one lacks, so this one's may not be real."]}, "run_times": {"this_property": ["Our DFT code, r²SCAN single point with electric field gradients, 2 runs (8 atoms, spin-polarised, 800 eV cutoff): 1.7 min (1,350 k-points) and 4.2 min (2,704 k-points) on 16 vCPUs (Intel Xeon).", "Our DFT code, r²SCAN single point (8 atoms, 676 k-points, spin-polarised): 2.6 min on 4 vCPUs (Intel Xeon).", "Together these used 1.7 vCPU-hours."]}}